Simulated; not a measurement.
{"formula": "AgCd2AlTe4", "space_group": "I-42m", "property": "point defect", "of": {"defect": "Mg on Al's site"}, "method": {"name": "HSE06 supercell at one k-point, with the atoms held where r²SCAN+rVV10 left them after a search in PBEsol, and corrected for its size", "program": "VASP 6.6.1, with our DFT code for the band gap and the permittivities, and pydefect 0.10.1 for the correction", "known_error": "Only two deep acceptors' levels were checked, which were 0.06 and 0.13 eV deeper than measured."}, "notes": ["Charges from +1 to −1 were calculated, in a supercell of 48 atoms whose images lie 11.9 Å apart. There, at one mean-value k-point, away from Γ, VASP relaxed six defect structures with PBEsol, and then, with r²SCAN+rVV10, the best at each charge that the defect held. A relaxation stops, often at its first step in the second functional, once it is predicted to gain under 4 meV more in the first or 8 meV in the second, and that gain is counted. One that runs out of steps may have up to 50 meV left. The size correction (after Kumagai and Oba) uses a static permittivity of 9.9 to 10.2 by axis.", "Only the nearest neighbours are listed, so longer bonds may be left out.", "The remaining notes are on the crystal's structure and ground state.", "r²SCAN+rVV10 puts Cu's and Ag's filled d levels too high, so such a compound's gap is typically 0.6 to 1.1 eV too narrow, and can close.", "With spin–orbit coupling a gap in r²SCAN+rVV10 is usually too narrow, so it needn't be nearer the real one than the gap without."], "caution": "Some of these results are doubtful; see the notes after them.", "structure": {"cell": {"a": 6.43, "c": 12.526}, "sites": [["Ag", "2a", 0, 0, 0], ["Cd", "4d", 0, 0.5, 0.25], ["Al", "2b", 0, 0, 0.5], ["Te", "8i", 0.2391, 0.2391, 0.3825]], "relaxed_in": "r²SCAN+rVV10", "starting_structure": "a calculated one, made by putting other elements into a structure from the Materials Project or the Crystallography Open Database and relaxing it with the learned potential PET-OMat"}, "values": {"host_band_gap_eV": 1.82, "stable_charges": [0, -1], "transition_levels": [{"charges": "0/-1", "above_valence_band_eV": null, "below_conduction_band_eV": null}]}, "ground_state": {"method": "r²SCAN+rVV10", "program": "our DFT code", "energy_above_hull_meV_per_atom": 1, "magnetic_order": "none"}, "notes_on_the_results": {"notes": ["VASP then ran HSE06 on two of the defect's structures and on the perfect cell, with the atoms held. Those are the states that were stable in r²SCAN or might become so, and the hybrid hasn't tested any other charge. The valence-band top is the perfect cell's highest level, moved by r²SCAN's step from its k-point to the true top, and the gap of 1.8 eV is HSE06's by our DFT code. These values leave out spin–orbit coupling, which narrows the ground state's gap by 0.20 eV.", "A carrier is widely spread in the hybrid. In so small a cell its exchange with itself and the size correction then make its level too deep, so that isn't settled. In our tests such acceptors came out 0.15 to 0.35 eV deeper than measured.", "As the Fermi level rises through the gap, the defect's charge goes from 0 to −1. (0/−1) isn't settled, and came out 0.14 eV above the valence-band top and 1.68 eV below the conduction-band bottom. No positive state was found to be stable in the gap.", "Counting from the valence-band top, the study from r²SCAN+rVV10's energies, in the same gap, has (0/−1) at 0.07 eV.", "At a charge of −1, it has 4 Te at 2.74 Å, where Al had 4 Te at 2.63 Å. At a charge of 0, with one unpaired electron and 46% of the atoms' spin on eight Te, it has 4 Te at 2.74 to 2.77 Å, where Al had 4 Te at 2.63 Å.", "At a charge of 0 a carrier has a wide orbital, which in so small a cell gains up to 0.08 eV too much by exchange with itself, so it may be bound that much less."]}, "run_times": {"this_property": ["Our DFT code, r²SCAN single point, 2 runs (8 atoms): 5 s (32 k-points) and 8 s (147 k-points) on 4 vCPUs.", "Our DFT code, r²SCAN single point with band energies, 3 runs (8 atoms): from 6 s (32 k-points, bands at 3 k-points) to 9 s (75 k-points, bands at 4 k-points) on 4 vCPUs, summing to 24 s.", "Our DFT code, HSE06 single point with band energies (8 atoms, 75 k-points, bands at 1 k-point): 62 s on 16 vCPUs (AMD EPYC).", "Our DFT code, r²SCAN DFPT Γ-point phonons, permittivity and Born charges with their ground state (8 atoms, 5×5×5 k-mesh, further k-points of its own for the field's response): 63 s on 16 vCPUs (AMD EPYC).", "pydefect, finite-size charge corrections, 6 runs: 2 to 4 s each on 4 vCPUs, summing to 16 s.", "Its runs, timed or not, include those on the perfect crystal, and the semilocal search for the defect's structures."]}}